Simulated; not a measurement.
{"formula": "FePd8Cu2", "space_group": "C2/m", "property": "band gap", "method": {"name": "HSE06, without phonons or spin–orbit coupling", "program": "dft", "known_error": "In our tests HSE06 closed several narrow gaps, of up to 0.3 eV, and an optical one of 0.75 eV. A zero can also be false where the real crystal has a lower symmetry."}, "notes": ["The remaining notes are on the crystal's structure and ground state.", "r²SCAN puts the magnetic metals Cr, Fe and Co too low in energy beside many of their compounds, so one that has been made can seem unstable, most of all where that element is among its competing phases.", "r²SCAN can give a metal moments that are too large, or that the real one lacks, and can choose the wrong order."], "values": {"band_gap_eV": 0.0}, "structure": {"cell": {"a": 13.71, "b": 3.898, "c": 6.08, "beta": 106.31}, "sites": [["Fe", "2a", 0, 0, 0], ["Pd", "4i", 0.0952, 0, 0.4522], ["Pd", "4i", 0.1802, 0, 0.9148], ["Pd", "4i", 0.3607, 0, 0.8106], ["Pd", "4i", 0.4544, 0, 0.2682], ["Cu", "4i", 0.2736, 0, 0.364]], "relaxed_in": "r²SCAN", "starting_structure": "a calculated one from the Alexandria database"}, "ground_state": {"method": "r²SCAN", "program": "dft", "energy_above_hull_meV_per_atom": 20, "band_gap_eV": 0.0, "magnetic_order": "ferromagnetic"}, "notes_on_the_results": {"notes": ["Neither spin has a gap at the Fermi level in HSE06."]}, "run_times": {"this_property": ["HSE06 single point with band energies (11 atoms, 135 k-points, bands at 15 k-points, spin-polarised): 2.0 min on 16 vCPUs (Intel Xeon).", "HSE06 single point (11 atoms, 135 k-points, spin-polarised): 2.7 min on 16 vCPUs (Intel Xeon).", "Together these used 76 vCPU-minutes."]}}